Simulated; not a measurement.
{"material": "monolayer WSSe (Se side down) on Ag(111)", "family": "contacts to monolayer semiconductors", "design": {"channel": "Se-down-WSSe", "contact": "Ag", "face": null}, "system": "monolayer WSSe (Se side down) on Ag(111)", "channel": "WSSe (Se side down)", "contact": "Ag", "contact_structure": "fcc", "contact_face": "(111)", "method": "One unstrained sheet on a slab of the contact, relaxed in r²SCAN+rVV10 by our DFT code, with 0.1 eV of Gaussian smearing, from a structure that the learned potential PET-MAD had chosen and relaxed. The free sheet's HSE06 band edges, with spin–orbit shifts from r²SCAN in VASP, are placed by the electrostatic potential at the sheet's innermost atoms. The values are the cells' weighted mean.", "check_against_measurements": {"summary": "Against published spectra of 18 monolayers on clean conductors (such as those of Bruix et al.), hole barriers were 0.20 eV off (root mean square, and 0.64 at worst), and the change from one channel to another 0.13 eV off, while three monolayer transistors' electron barriers (Xing et al. and Liu et al.) were 0.16 to 0.63 eV under the calculated ones. The change from one contact to another is much less sure: in those spectra it was 0.23 eV off, no better than predicting no change (0.20), and in devices, mostly of thicker flakes that were calculated as one sheet, it was 0.34 eV off against 0.42, a gain that rests on one laboratory's series, with only 5 of 14 large calculated changes measured at half their size or more. One more measured contact gave no result, as its relaxation didn't settle. A later comparison, with one spectrum each of MoSSe, WSSe, PtTe₂, phosphorene, arsenene and PbI₂ (such as that of Sakano et al.), was worse: their hole barriers were 0.38 eV off (0.73 for phosphorene), and a change of channel 0.41 eV, against 0.73 for predicting none. Beyond those, only the dichalcogenides of Mo and W, PtSe₂, InSe and GaSe were compared. The other properties, the metallic compounds and most of the other contacts weren't.", "properties": {"electron barrier": {"bar": "missed, with an error of 0.23 eV in a change of contact in spectra, against 0.20 for predicting no change, though it met the bar in devices and, over all the spectra, for a change of channel", "least_change_taken_as_resolved": "0.45 eV"}, "hole barrier": {"bar": "missed, with an error of 0.23 eV in a change of contact in spectra, against 0.20 for predicting no change, though it met the bar in devices and, over all the spectra, for a change of channel", "least_change_taken_as_resolved": "0.45 eV"}}, "failed": {"a barrier's change between two contacts, against spectra": "an error in a change of 0.23 eV, against a bar of 0.40 and 0.20 for predicting no change, though it beat that against devices"}}, "limits": "This is an ideal, clean and static contact to an undoped sheet, unlike a metal that is evaporated straight onto one. The free sheet's edges are moved rigidly, which leaves out the contact's screening of the gap and the mixing of their states. Barriers read from transistors can be far lower. Only pure Fe, Co and Ni have spin, and no charge density wave is looked for, though a contact's free top layer can relax into one. The sheet can shift one thin slab's work function by up to about 0.3 eV.", "notes": ["its edges are moved with the potential at its middle, so once carriers enter a band that lies on one side, the barriers can be off by about 0.3 eV"], "definitions": "The electron barrier is the sheet's conduction edge less the Fermi level, and the hole barrier the Fermi level less its valence edge. The spacing is between the two facing planes of atoms. The work of separation parts the two without letting either relax.", "free_sheet": {"structure": "Janus 2H", "lattice_A": [3.233, 3.233], "ionisation_energy_eV": 5.216, "electron_affinity_eV": 3.286}, "values": {"electron_barrier_eV": 0.72, "hole_barrier_eV": 1.21, "work_function_of_slab_underside_eV": 4.617, "vacuum_level_change_on_adding_sheet_eV": 0.117, "rigid_work_of_separation_J_per_m2": 0.607, "spacing_between_outer_planes_A": 2.893}, "cells": [{"contact_thickness": "4 planes", "contact_strains": [-0.0108, -0.0108], "area_A2": 63.36, "weight": 0.5, "values": {"electron_barrier_eV": 0.719, "hole_barrier_eV": 1.211, "work_function_of_slab_underside_eV": 4.662, "vacuum_level_change_on_adding_sheet_eV": 0.068, "rigid_work_of_separation_J_per_m2": 0.571, "spacing_between_outer_planes_A": 2.911}, "largest_force_eV_per_A": 0.005, "structure_from_learned_potential": {"cell_A": [[-1.616, 8.4, 0.0], [-6.466, -5.6, 0.0], [0.0, 0.0, 27.251]], "symbols": ["W", "S", "Se", "W", "S", "Se", "W", "S", "Se", "W", "S", "Se", "W", "S", "Se", "W", "S", "Se", "W", "S", "Se", "Ag", "Ag", "Ag", "Ag", "Ag", "Ag", "Ag", "Ag", "Ag", "Ag", "Ag", "Ag", "Ag", "Ag", "Ag", "Ag", "Ag", "Ag", "Ag", "Ag", "Ag", "Ag", "Ag", "Ag", "Ag", "Ag", "Ag", "Ag", "Ag", "Ag", "Ag", "Ag", "Ag", "Ag", "Ag", "Ag"], "positions_A": [[-5.023, -2.547, 18.714], [-5.019, -0.679, 20.251], [-5.016, -0.682, 17.024], [-6.635, 0.255, 18.712], [-6.64, 2.121, 20.246], [-6.631, 2.116, 17.016], [-3.402, 0.252, 18.711], [-3.403, 2.12, 20.247], [-3.399, 2.122, 17.018], [-5.021, 3.053, 18.711], [-5.021, 4.919, 20.248], [-5.028, 4.915, 17.02], [-0.172, 0.254, 18.706], [-0.174, 2.118, 20.247], [-0.173, 2.127, 17.019], [-1.788, 3.058, 18.711], [-1.788, 4.923, 20.247], [-1.787, 4.926, 17.019], [-3.407, 5.853, 18.709], [-3.402, 7.719, 20.245], [-3.406, 7.717, 17.013], [-1.096, 5.575, 14.183], [-3.233, 3.724, 14.177], [-0.522, 2.779, 14.183], [-5.408, 1.866, 14.182], [-2.703, 0.947, 14.176], [0.012, -0.005, 14.165], [-4.858, -0.926, 14.182], [-3.77, 6.557, 14.179], [-5.9, 4.679, 14.188], [-7.005, 1.556, 11.802], [-2.694, 5.289, 11.802], [-6.466, -1.244, 11.802], [-4.85, 3.422, 11.802], [-2.155, 2.489, 11.802], [-5.927, -4.044, 11.802], [-4.311, 0.622, 11.802], [-1.616, -0.311, 11.802], [-3.772, -2.178, 11.802], [-6.466, 3.111, 9.409], [-2.155, 6.844, 9.409], [-5.927, 0.311, 9.409], [-4.311, 4.978, 9.409], [-1.616, 4.044, 9.409], [-5.388, -2.489, 9.409], [-3.772, 2.178, 9.409], [-1.078, 1.244, 9.409], [-3.233, -0.622, 9.409], [-4.311, -3.733, 7.0], [0.0, 0.0, 7.0], [-5.388, 1.867, 7.0], [-2.155, -1.867, 7.0], [-1.078, 5.6, 7.0], [-4.85, -0.933, 7.0], [-3.233, 3.733, 7.0], [-0.539, 2.8, 7.0], [-2.694, 0.933, 7.0]]}, "structure_after_dft": {"cell_A": [[-1.616, 8.4, 0.0], [-6.466, -5.6, 0.0], [0.0, 0.0, 27.251]], "symbols": ["W", "S", "Se", "W", "S", "Se", "W", "S", "Se", "W", "S", "Se", "W", "S", "Se", "W", "S", "Se", "W", "S", "Se", "Ag", "Ag", "Ag", "Ag", "Ag", "Ag", "Ag", "Ag", "Ag", "Ag", "Ag", "Ag", "Ag", "Ag", "Ag", "Ag", "Ag", "Ag", "Ag", "Ag", "Ag", "Ag", "Ag", "Ag", "Ag", "Ag", "Ag", "Ag", "Ag", "Ag", "Ag", "Ag", "Ag", "Ag", "Ag", "Ag"], "positions_A": [[-5.02, -2.544, 18.731], [-5.017, -0.676, 20.26], [-5.015, -0.68, 17.027], [-6.633, 0.258, 18.729], [-6.637, 2.125, 20.258], [-6.628, 2.122, 17.021], [-3.4, 0.256, 18.729], [-3.401, 2.122, 20.26], [-3.399, 2.124, 17.022], [-5.018, 3.055, 18.731], [-5.018, 4.922, 20.26], [-5.026, 4.918, 17.023], [-0.169, 0.257, 18.724], [-0.171, 2.121, 20.259], [-0.172, 2.132, 17.024], [-1.786, 3.059, 18.73], [-1.785, 4.926, 20.259], [-1.783, 4.926, 17.022], [-3.403, 5.855, 18.728], [-3.399, 7.722, 20.257], [-3.405, 7.719, 17.02], [-1.097, 5.582, 14.114], [-3.235, 3.73, 14.106], [-0.523, 2.786, 14.122], [-5.399, 1.86, 14.11], [-2.693, 0.947, 14.106], [0.009, -0.008, 14.094], [-4.857, -0.924, 14.131], [-3.777, 6.552, 14.105], [-5.909, 4.669, 14.118], [-7.005, 1.556, 11.766], [-2.694, 5.289, 11.766], [-6.466, -1.244, 11.766], [-4.85, 3.422, 11.766], [-2.155, 2.489, 11.766], [-5.927, -4.044, 11.766], [-4.311, 0.622, 11.766], [-1.616, -0.311, 11.766], [-3.772, -2.178, 11.766], [-6.466, 3.111, 9.426], [-2.155, 6.844, 9.426], [-5.927, 0.311, 9.426], [-4.311, 4.978, 9.426], [-1.616, 4.044, 9.426], [-5.388, -2.489, 9.426], [-3.772, 2.178, 9.426], [-1.078, 1.244, 9.426], [-3.233, -0.622, 9.426], [-4.311, -3.733, 7.063], [0.0, 0.0, 7.063], [-5.388, 1.867, 7.063], [-2.155, -1.867, 7.063], [-1.078, 5.6, 7.063], [-4.85, -0.933, 7.063], [-3.233, 3.733, 7.063], [-0.539, 2.8, 7.063], [-2.694, 0.933, 7.063]]}}, {"contact_thickness": "5 planes", "contact_strains": [-0.0108, -0.0108], "area_A2": 63.36, "weight": 0.5, "values": {"electron_barrier_eV": 0.721, "hole_barrier_eV": 1.209, "work_function_of_slab_underside_eV": 4.572, "vacuum_level_change_on_adding_sheet_eV": 0.165, "rigid_work_of_separation_J_per_m2": 0.643, "spacing_between_outer_planes_A": 2.874}, "largest_force_eV_per_A": 0.005, "structure_from_learned_potential": {"cell_A": [[-1.616, 8.4, 0.0], [-6.466, -5.6, 0.0], [0.0, 0.0, 29.665]], "symbols": ["W", "S", "Se", "W", "S", "Se", "W", "S", "Se", "W", "S", "Se", "W", "S", "Se", "W", "S", "Se", "W", "S", "Se", "Ag", "Ag", "Ag", "Ag", "Ag", "Ag", "Ag", "Ag", "Ag", "Ag", "Ag", "Ag", "Ag", "Ag", "Ag", "Ag", "Ag", "Ag", "Ag", "Ag", "Ag", "Ag", "Ag", "Ag", "Ag", "Ag", "Ag", "Ag", "Ag", "Ag", "Ag", "Ag", "Ag", "Ag", "Ag", "Ag", "Ag", "Ag", "Ag", "Ag", "Ag", "Ag", "Ag", "Ag", "Ag"], "positions_A": [[-5.022, -2.546, 21.128], [-5.018, -0.679, 22.665], [-5.015, -0.682, 19.438], [-6.634, 0.255, 21.127], [-6.638, 2.122, 22.66], [-6.63, 2.117, 19.43], [-3.4, 0.253, 21.126], [-3.402, 2.12, 22.661], [-3.398, 2.122, 19.433], [-5.02, 3.053, 21.126], [-5.02, 4.92, 22.663], [-5.027, 4.915, 19.434], [-0.171, 0.255, 21.122], [-0.173, 2.119, 22.662], [-0.172, 2.127, 19.433], [-1.787, 3.058, 21.126], [-1.787, 4.924, 22.662], [-1.786, 4.926, 19.433], [-3.405, 5.853, 21.124], [-3.401, 7.72, 22.66], [-3.404, 7.718, 19.428], [-1.095, 5.576, 16.596], [-3.233, 3.724, 16.59], [-0.523, 2.78, 16.596], [-5.407, 1.866, 16.595], [-2.703, 0.947, 16.589], [0.011, -0.004, 16.578], [-4.857, -0.927, 16.596], [-3.771, 6.556, 16.592], [-5.902, 4.678, 16.601], [-7.005, 1.556, 14.212], [-2.694, 5.289, 14.212], [-6.466, -1.244, 14.212], [-4.85, 3.422, 14.212], [-2.155, 2.489, 14.212], [-5.927, -4.044, 14.212], [-4.311, 0.622, 14.212], [-1.616, -0.311, 14.212], [-3.772, -2.178, 14.212], [-6.466, 3.111, 11.815], [-2.155, 6.844, 11.815], [-5.927, 0.311, 11.815], [-4.311, 4.978, 11.815], [-1.616, 4.044, 11.815], [-5.388, -2.489, 11.815], [-3.772, 2.178, 11.815], [-1.078, 1.244, 11.815], [-3.233, -0.622, 11.815], [-4.311, -3.733, 9.411], [0.0, 0.0, 9.411], [-5.388, 1.867, 9.411], [-2.155, -1.867, 9.411], [-1.078, 5.6, 9.411], [-4.85, -0.933, 9.411], [-3.233, 3.733, 9.411], [-0.539, 2.8, 9.411], [-2.694, 0.933, 9.411], [-3.772, -2.178, 7.0], [-5.927, -4.044, 7.0], [-4.85, 3.422, 7.0], [-1.616, -0.311, 7.0], [-7.005, 1.556, 7.0], [-4.311, 0.622, 7.0], [-2.694, 5.289, 7.0], [-6.466, -1.244, 7.0], [-2.155, 2.489, 7.0]]}, "structure_after_dft": {"cell_A": [[-1.616, 8.4, 0.0], [-6.466, -5.6, 0.0], [0.0, 0.0, 29.665]], "symbols": ["W", "S", "Se", "W", "S", "Se", "W", "S", "Se", "W", "S", "Se", "W", "S", "Se", "W", "S", "Se", "W", "S", "Se", "Ag", "Ag", "Ag", "Ag", "Ag", "Ag", "Ag", "Ag", "Ag", "Ag", "Ag", "Ag", "Ag", "Ag", "Ag", "Ag", "Ag", "Ag", "Ag", "Ag", "Ag", "Ag", "Ag", "Ag", "Ag", "Ag", "Ag", "Ag", "Ag", "Ag", "Ag", "Ag", "Ag", "Ag", "Ag", "Ag", "Ag", "Ag", "Ag", "Ag", "Ag", "Ag", "Ag", "Ag", "Ag"], "positions_A": [[-5.017, -2.543, 21.125], [-5.015, -0.675, 22.654], [-5.013, -0.678, 19.422], [-6.631, 0.259, 21.123], [-6.634, 2.126, 22.652], [-6.626, 2.123, 19.414], [-3.398, 0.258, 21.123], [-3.399, 2.124, 22.654], [-3.397, 2.126, 19.414], [-5.015, 3.057, 21.124], [-5.016, 4.924, 22.654], [-5.023, 4.92, 19.416], [-0.167, 0.258, 21.118], [-0.169, 2.122, 22.652], [-0.17, 2.132, 19.418], [-1.784, 3.06, 21.124], [-1.783, 4.927, 22.653], [-1.782, 4.927, 19.416], [-3.4, 5.856, 21.121], [-3.397, 7.723, 22.651], [-3.403, 7.721, 19.413], [-1.098, 5.582, 16.544], [-3.235, 3.73, 16.536], [-0.522, 2.786, 16.552], [-5.399, 1.86, 16.54], [-2.692, 0.948, 16.536], [0.009, -0.008, 16.522], [-4.856, -0.924, 16.56], [-3.778, 6.554, 16.535], [-5.909, 4.669, 16.548], [-7.005, 1.556, 14.171], [-2.694, 5.289, 14.171], [-6.466, -1.244, 14.171], [-4.85, 3.422, 14.171], [-2.155, 2.489, 14.171], [-5.927, -4.044, 14.171], [-4.311, 0.622, 14.171], [-1.616, -0.311, 14.171], [-3.772, -2.178, 14.171], [-6.466, 3.111, 11.818], [-2.155, 6.844, 11.818], [-5.927, 0.311, 11.818], [-4.311, 4.978, 11.818], [-1.616, 4.044, 11.818], [-5.388, -2.489, 11.818], [-3.772, 2.178, 11.818], [-1.078, 1.244, 11.818], [-3.233, -0.622, 11.818], [-4.311, -3.733, 9.46], [0.0, 0.0, 9.46], [-5.388, 1.867, 9.46], [-2.155, -1.867, 9.46], [-1.078, 5.6, 9.46], [-4.85, -0.933, 9.46], [-3.233, 3.733, 9.46], [-0.539, 2.8, 9.46], [-2.694, 0.933, 9.46], [-3.772, -2.178, 7.071], [-5.927, -4.044, 7.071], [-4.85, 3.422, 7.071], [-1.616, -0.311, 7.071], [-7.005, 1.556, 7.071], [-4.311, 0.622, 7.071], [-2.694, 5.289, 7.071], [-6.466, -1.244, 7.071], [-2.155, 2.489, 7.071]]}}], "notes_on_the_results": {"notes": ["the sheet is polar, so its ionisation energy and affinity are those of the side that faces the contact; on the free sheet's far side the vacuum level differs from that side's by +0.71 eV, in r²SCAN"]}, "run_times": ["starting structure from the learned potential PET-MAD, 2 runs (57 to 66 atoms): 24 to 34 s each on 16 vCPUs (AMD EPYC).", "r²SCAN+rVV10 relaxation in our DFT code, 2 runs (57 to 66 atoms): 368 to 604 s each on 16 vCPUs (AMD EPYC, Intel Xeon).", "r²SCAN+rVV10 single point in our DFT code, 2 runs (57 to 66 atoms): 151 to 321 s each on 16 vCPUs (AMD EPYC, Intel Xeon).", "r²SCAN+rVV10 single points on the whole and its two parts in our DFT code, 2 runs (57 to 66 atoms): 124 to 279 s each on 16 vCPUs (AMD EPYC, Intel Xeon)."]}